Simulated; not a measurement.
{"material": "amorphous Sn₆₉Ga₁₄Si₁₁In₆ oxide", "family": "amorphous oxide semiconductors", "design": {"base": "Sn", "second": "In", "second_percent": 6, "third": "Si", "third_percent": 11, "fourth": "Ga", "fourth_percent": 14}, "nominal_atomic_percent": {"Ga": 4.83, "In": 2.07, "O": 65.52, "Si": 3.79, "Sn": 23.79}, "method": "One cell of this glass, which learned potentials quenched from the melt and DFT then relaxed. One cell's values scatter about the glass's. Springs kept the hot anions from pairing. So fast a quench leaves more disorder than a real glass has, and the composition may really crystallise or unmix. VASP then calculated the cells in r²SCAN+rVV10 at one k-point, without spin. A cell counts as relaxed if no force is over 0.15 eV/Å. A learned potential proposes how the ions follow a strain or a field, and directions in which it slides are pinned. That can leave one cell's modulus a fifth too high. The moduli are Voigt's averages, an upper bound. Neighbours are counted within 1.32 times the cation's usual distance to its three nearest anions, and their means are over the cations. The mean bond length averages each kind of bond's median. The formation energy is from the elements' crystals and molecules, whose runs had their own cutoff and k-meshes, with no correction. The electrons' responses are plain r²SCAN's. ε∞ is from our DFT code, by perturbation theory on a 3×3×3 mesh, with the cells as VASP had relaxed them. The ions' part of κ is VASP's, with Born charges from a finite field at one k-point. The spectrum is VASP's, of independent electrons on a 3×3×3 mesh, with the empty bands raised by HSE06's shift. Tauc's line is fitted where α is 30,000 to 200,000 per cm, and no gap is given where it ends well below the cells' lowest transitions. The index is at 633 nm, from our DFT code's ε∞, with that spectrum's dispersion.", "check_against_measurements": {"summary": "Against measurements on dense films and bulk glasses of oxides and oxynitrides, this method's mean error, and its root-mean-square error in a change, were: density 1% low and 5% (45 cases); Young's modulus 18% low and 21% (29 cases); index 1% high and 3% (34 cases); dielectric constant κ 3% low and 37% (76 cases); Tauc gap 13% low and 23% (31 cases, and 1 with no value). Over amorphous materials of all sorts, they were 1% high and 2% for 50 bond lengths, and 1% high and 13% for 53 coordination numbers. No formation energy or thermal conductivity was compared. Those cases had ε∞ from VASP's finite field at one k-point, so the index and κ with our DFT code's ε∞ haven't been compared with measurements.", "properties": {"density": {"bar": "met", "least_change_taken_as_resolved": "12%"}, "Young's modulus": {"bar": "missed, with an error in a change of 21% (23% among films), against a bar of 11% and 64% for predicting no change", "least_change_taken_as_resolved": "26%"}, "refractive index": {"bar": "missed, with an error in a change of 4.1% among films, against a bar of 3.5% and 19% for predicting no change", "least_change_taken_as_resolved": "7%"}, "dielectric constant κ": {"bar": "missed, with an error in a change of 37% (45% among films), against a bar of 15% and 90% for predicting no change", "least_change_taken_as_resolved": "57%"}, "mean bond length": {"bar": "missed, with an error in a change of 2.7% among films, against a bar of 2% and 22% for predicting no change", "least_change_taken_as_resolved": "4%"}, "mean coordination number": {"bar": "missed, with an error in a change of 13% (15% among films), against a bar of 10% and 69% for predicting no change", "least_change_taken_as_resolved": "17%"}}}, "atoms_in_the_cell": {"Ga": 4, "In": 2, "O": 65, "Si": 4, "Sn": 24}, "density_g_per_cm3": 6.014, "youngs_modulus_gpa": 130.45, "mean_coordination": 5.706, "mean_bond_length_angstrom": 2.024, "formation_energy_ev_per_atom": -1.885, "static_dielectric_constant": 12.743, "refractive_index": 2.042, "bulk_modulus_gpa": 118.339, "shear_modulus_gpa": 49.553, "electronic_dielectric_constant": 3.998, "hse06_gap_between_levels_at_gamma_ev": 2.542, "failures": [], "structure_from_the_learned_potential": {"cubic_cell_side_angstrom": 10.764, "positions_angstrom": {"Ga": [[2.964, 5.503, 9.863], [0.627, 0.247, 2.424], [6.331, 1.35, 7.743], [6.467, 1.464, 1.657]], "In": [[9.057, 7.587, 6.032], [7.587, 4.048, 10.42]], "O": [[7.162, 10.351, 0.898], [3.516, 8.25, 8.005], [7.565, 0.793, 3.062], [10.603, 0.454, 0.69], [10.226, 1.923, 9.125], [1.166, 8.958, 9.206], [9.153, 9.607, 9.789], [1.584, 9.59, 1.414], [9.615, 6.435, 2.504], [0.512, 3.569, 7.371], [5.759, 2.994, 2.442], [4.827, 7.373, 5.888], [6.768, 5.293, 1.081], [4.18, 6.606, 2.249], [10.745, 7.064, 0.009], [2.202, 2.19, 0.111], [9.175, 1.402, 5.93], [3.535, 3.931, 3.171], [5.9, 5.444, 3.662], [9.446, 5.131, 0.344], [7.968, 0.776, 8.613], [1.085, 1.32, 5.7], [9.262, 4.198, 5.944], [8.779, 3.858, 2.9], [7.852, 2.177, 0.531], [3.134, 2.329, 5.242], [0.01, 6.963, 4.99], [8.856, 4.282, 8.797], [6.562, 5.525, 7.711], [3.539, 4.513, 0.574], [10.139, 0.982, 3.644], [1.706, 1.84, 3.004], [7.883, 6.23, 4.93], [7.227, 2.954, 7.368], [1.207, 4.851, 9.636], [0.944, 3.861, 4.588], [4.832, 1.031, 0.823], [4.349, 5.856, 8.71], [1.683, 9.735, 6.386], [5.258, 0.995, 4.417], [10.222, 6.428, 7.489], [6.684, 10.696, 6.537], [3.304, 8.236, 3.963], [4.721, 9.042, 1.701], [2.197, 6.215, 6.393], [6.244, 8.679, 9.261], [9.601, 9.484, 6.924], [6.181, 9.336, 4.284], [9.626, 9.062, 1.824], [5.686, 3.276, 9.645], [5.097, 4.355, 5.904], [3.466, 9.834, 10.127], [9.065, 9.069, 4.354], [7.054, 7.611, 2.675], [2.865, 7.337, 10.483], [1.171, 7.027, 2.174], [4.21, 10.05, 6.036], [6.985, 3.077, 4.788], [3.233, 3.564, 8.872], [5.415, 0.483, 9.159], [4.653, 2.002, 7.259], [0.847, 9.737, 3.885], [0.739, 4.564, 1.62], [2.393, 1.139, 8.517], [7.36, 7.979, 7.143]], "Si": [[10.658, 5.908, 1.328], [2.725, 8.626, 9.398], [5.614, 10.488, 5.299], [1.627, 2.426, 4.596]], "Sn": [[7.773, 9.516, 2.756], [0.061, 9.139, 0.088], [8.952, 0.807, 10.403], [7.918, 9.599, 8.105], [2.835, 8.084, 5.986], [10.181, 5.701, 9.3], [4.99, 4.827, 1.915], [4.968, 4.068, 7.893], [0.495, 5.227, 6.035], [5.36, 9.871, 10.755], [7.231, 4.665, 5.999], [5.268, 7.5, 3.797], [7.828, 5.626, 2.904], [4.953, 2.946, 4.406], [10.488, 10.555, 5.444], [2.935, 8.115, 1.823], [5.508, 7.324, 7.827], [10.627, 8.058, 3.324], [9.299, 2.773, 7.442], [1.315, 2.81, 9.064], [2.926, 0.71, 6.641], [8.65, 2.263, 4.045], [2.239, 3.388, 1.735], [4.07, 1.815, 9.848]]}}, "structure_relaxed_by_dft": {"cubic_cell_side_angstrom": 10.758, "positions_angstrom": {"Ga": [[2.954, 5.509, 9.856], [0.644, 0.251, 2.42], [6.327, 1.353, 7.733], [6.472, 1.46, 1.659]], "In": [[9.057, 7.582, 6.033], [7.574, 4.05, 10.408]], "O": [[7.158, 10.348, 0.901], [3.511, 8.24, 8.002], [7.575, 0.789, 3.072], [10.596, 0.454, 0.687], [10.224, 1.921, 9.12], [1.156, 8.959, 9.199], [9.136, 9.591, 9.785], [1.584, 9.575, 1.419], [9.612, 6.435, 2.513], [0.526, 3.555, 7.352], [5.753, 2.991, 2.443], [4.829, 7.362, 5.89], [6.754, 5.291, 1.077], [4.195, 6.606, 2.238], [10.738, 7.067, 0.014], [2.191, 2.191, 0.115], [9.173, 1.4, 5.931], [3.528, 3.927, 3.171], [5.895, 5.435, 3.67], [9.421, 5.147, 0.352], [7.967, 0.782, 8.607], [1.082, 1.314, 5.7], [9.26, 4.196, 5.931], [8.761, 3.857, 2.889], [7.846, 2.179, 0.519], [3.137, 2.306, 5.226], [0.02, 6.954, 4.989], [8.867, 4.273, 8.795], [6.568, 5.524, 7.711], [3.527, 4.515, 0.578], [10.144, 0.994, 3.636], [1.714, 1.831, 2.996], [7.879, 6.232, 4.924], [7.228, 2.963, 7.372], [1.193, 4.855, 9.619], [0.943, 3.853, 4.576], [4.825, 1.037, 0.828], [4.36, 5.858, 8.719], [1.686, 9.726, 6.385], [5.256, 0.99, 4.397], [10.22, 6.424, 7.484], [6.696, 10.691, 6.522], [3.298, 8.225, 3.963], [4.712, 9.045, 1.694], [2.203, 6.195, 6.389], [6.241, 8.668, 9.264], [9.603, 9.484, 6.928], [6.176, 9.32, 4.282], [9.621, 9.056, 1.828], [5.672, 3.276, 9.646], [5.088, 4.355, 5.902], [3.46, 9.845, 10.113], [9.057, 9.066, 4.361], [7.047, 7.606, 2.663], [2.859, 7.344, 10.482], [1.175, 7.009, 2.174], [4.219, 10.045, 6.043], [6.981, 3.064, 4.795], [3.223, 3.573, 8.864], [5.413, 0.486, 9.153], [4.646, 2.009, 7.245], [0.848, 9.731, 3.889], [0.717, 4.545, 1.613], [2.39, 1.136, 8.512], [7.354, 7.978, 7.135]], "Si": [[10.651, 5.909, 1.333], [2.718, 8.629, 9.39], [5.615, 10.48, 5.29], [1.625, 2.415, 4.589]], "Sn": [[7.773, 9.507, 2.756], [0.056, 9.137, 0.087], [8.948, 0.807, 10.393], [7.917, 9.602, 8.092], [2.83, 8.072, 5.984], [10.164, 5.712, 9.304], [4.984, 4.819, 1.919], [4.964, 4.065, 7.891], [0.497, 5.214, 6.025], [5.354, 9.868, 10.747], [7.226, 4.665, 5.992], [5.27, 7.488, 3.807], [7.821, 5.629, 2.893], [4.952, 2.941, 4.405], [10.481, 10.55, 5.44], [2.936, 8.106, 1.831], [5.509, 7.323, 7.828], [10.628, 8.052, 3.327], [9.298, 2.771, 7.434], [1.316, 2.809, 9.054], [2.926, 0.703, 6.639], [8.657, 2.269, 4.046], [2.23, 3.39, 1.735], [4.064, 1.815, 9.851]]}}, "run_times": ["r²SCAN response to a field in our DFT code, 4 runs (96 to 101 atoms): 26 to 32 s each on one H100."]}